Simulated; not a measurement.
{"step": "Mo(C6H6)2* → Mo(C6H6)* + C6H6*", "covered_by": "N(CH3)2*, 6 in the cell, or 3.6 a nm²", "abbreviations": {"C6H6": "benzene, C6H6"}, "face": "tetragonal MoSi₂(112)", "about": "Part of a network of reactions for the thermal atomic layer deposition of MoSi2 on itself. The slab was cut from the crystal at rev-vdW-DF2's lattice (a = 3.215, c = 7.867 Å), and is 8.3 Å thick, with its lowest 57% of atoms held and Si outermost. In rev-vdW-DF2 it had the lowest surface energy of 19 endings of 9 low-index faces that aren't polar, each in its smallest cell, at chemical potentials midway between those of the film's equilibria with its two neighbouring solids. In rev-vdW-DF2's tests of this slab with Cl, CO and an adatom, a finer k-mesh than the energies' moved an energy of adsorption by up to 0.02 eV (1.8%), a wider cell (where the site was the same) by 0.03 eV (2.3%), and more held layers by 0.09 eV (7.4%), where the percentages are of those energies' mean size. Its outer atoms shift off their symmetric places, in patterns that lie within 0.02 eV a cell of one another. The film is taken to be this form of the crystal, though it may grow in another, or be amorphous.", "method": "Plane-wave PAW DFT in our DFT code. rev-vdW-DF2 made the structures and vibrations, from starts that learned potentials proposed, and r²SCAN+rVV10, optB88-vdW and RPBE are single points on those structures. optB88-vdW is close kin to rev-vdW-DF2, so their agreement shows little. RPBE has no dispersion, so it binds large fragments too weakly, to the slab and to each other. A star marks what is adsorbed. Energies are electronic, with no zero-point energy unless they say so. PET-MAD ran with D3 dispersion. The slab is Mo32Si80, with its lowest 64 atoms held, in a cell of 1.65 nm² by 30 Å, with a dipole correction. Its k-mesh is 2×2 shifted for structures and 2×2 shifted for energies, which are extrapolated from a Gaussian smearing of 0.2 eV. Each energy had a search for lower electronic states. rev-vdW-DF2's also tested for a magnet, and the other methods have spin only where it found one. In a bond or a structure the slab's atoms are marked (s) and the layer's (l), and z is from the slab's highest atom under the layer alone. Atoms count as bonded within 1.22 times the sum of their covalent radii plus 0.1 Å, and hollows of different stacking aren't told apart. Wavenumbers are with the slab held still, so by the reduced mass the stretch of a bond to one of its atoms is too low, by up to about half where that atom is much the lighter. The layer is held still too, so the stretch of a heavy atom's bond to one of its light atoms can be several times too low. The layer's copies are spectators, and whatever the equation names is added to them. Every structure has that same count, which stay whole on the slab but are arranged anew, and its energy is taken against the layer alone, as its own search arranged it, which needn't be the lowest way. What is added can squeeze the spectators into the rest of a small cell, which can cost more than on a wide face at this coverage. Only a metal atom that is added, bare or in a complex, may bond to spectators, and not if one of its ligands is their like. Any other bond to one counts as another species, and so as another step. Whether such a layer would form, or last at a process's temperature, isn't tested here. Each reactant and product is at its lowest found, in a cell of its own with the whole layer. But Mo(C6H6)2* was sought by landing the free molecule, so a lower form may lie behind a barrier. A path may pass through such a form, and the values still count from the given one.", "the_layer_alone_in_rev-vdW-DF2": {"copies_by_their_bonds": {"N to 1 Si": 6}}, "search": "The learned potential PET-MAD began 64 scans, and refined the lowest. DFT tried 4 of its lowest paths, and a lower one may exist. Moves between sites, of the spectators too, are taken to be faster than the step.", "known_errors": ["Against 15 barriers of small molecules on Ru, Rh, Ir and NiAl, derived from measurements (three are those of functionals that match molecular beams, one of them RPBE), the mean absolute error was 0.41 eV (46% of the mean size) in rev-vdW-DF2, 0.50 (55%) in r²SCAN+rVV10, 0.35 (39%) in optB88-vdW and 0.16 (18%) in RPBE. On average rev-vdW-DF2 put the 7 from the gas 0.56 eV (77%) too low, the 5 splittings on the surface 0.29 eV (31%) too low and the 3 recombinations 0.28 eV (22%) too high. In rev-vdW-DF2, 29 differences between them of over 0.2 eV (0.87 on average) were 58% off, and 86% had the right sign. So rev-vdW-DF2 missed our pass mark (0.2 eV and 25%, with differences under 50% off and 85% right in sign). RPBE met it. Trends between faces are barely tested. No measured case had a halogen, a precursor or a large ligand, or was on Mo or a silicide.", "In all 26 whole reactions that were checked against tabulated enthalpies (of metal halides, carbonyls and RuO₄), all four methods put the way from the gaseous precursor to the film too far uphill, by a mean 1.6 to 1.9 eV a molecule (47% to 57% of the mean size). Their spread doesn't show this error, and how it's shared among the steps is unknown.", "That check is of clean faces. Among spectators only two values were checked, water's binding among O on Ru and CO's barrier to burning among O on Rh (with 0.44 of a layer, against the measured 0.5), and the mean absolute error was 0.18 eV (20% of the mean size) in rev-vdW-DF2, 0.33 (37%) in r²SCAN+rVV10, 0.18 (21%) in optB88-vdW and 0.27 (30%) in RPBE. These are too few for a pass.", "A lower arrangement may exist. A fragment that is no step's reactant has seldom had such a start.", "Of 161 random states and tops on covered faces, a search twice as long from another seed found one lower by over 0.1 eV for 29 (18%), by 1.12 eV at most, and only a higher one for 25. It found one for 1 of the 2 that had none.", "In 14 random cases with no spin in the narrower cells, VASP's r²SCAN+rVV10 gave the saddles' heights over their two ends within 0.008 eV of this program's on average (1.0% of their mean size), and 0.04 eV at worst."], "outcome": "On the lowest proposed path DFT couldn't converge this step's saddle, so the barrier is only an estimate, which may be too high or too low. The top is no stationary point: DFT relaxed it with its reacting coordinates held where PET-MAD's path was highest, and with springs on any other bond within the adsorbate that was about to part. Its distances from the slab were held too, as a first relaxation slid away from that point or was otherwise unsound. ", "in_rev-vdW-DF2": {"apart": {"Mo(C6H6)2*": "it lies clear of the slab"}, "at_the_top": {"bonds_to_the_slab_Å": {"Mo1–Si(s)": [2.41]}, "own_bonds_Å": {"Mo1–C2": 2.19, "Mo1–C4": 2.23, "C2–C4": 1.42, "Mo1–C6": 2.21, "C4–C6": 1.42, "Mo1–C8": 2.23, "C6–C8": 1.43, "Mo1–C10": 2.39, "C8–C10": 1.42, "Mo1–C12": 2.34, "C2–C12": 1.45, "C10–C12": 1.41, "Mo1–C16": 2.69, "C14–C16": 1.41, "C16–C18": 1.41, "C18–C20": 1.4, "C20–C22": 1.39, "C14–C24": 1.39, "C22–C24": 1.4}, "bader_charge_e": 0.24, "bader_charges_e": {"Mo1": 0.88, "C2": -0.16, "C4": -0.13, "C6": -0.13, "C8": -0.14, "C10": -0.09, "C12": -0.13, "C14": -0.05, "C16": -0.12, "C18": -0.1, "C20": -0.01, "C22": -0.02, "C24": -0.02}, "work_function_eV": {"the_layer_alone": 3.75, "with_it": 3.54}, "moment_of_the_cell_μB": 0.57, "wavenumbers_cm-1": "92i 47 64 70 79 89 99 121 128 134 160 168 252 344 370 373 383 410 422 564 583 592 593 599 660 679 750 792 804 814 820 822 849 885 908 939 956 966 975 986 986 994 1002 1033 1034 1104 1111 1121 1140 1159 1163 1296 1335 1346 1371 1401 1410 1437 1448 1454 1460 1558 1570 3046 3064 3077 3083 3087 3088 3090 3092 3113 3121 3122 3132", "to_the_nearest_spectators_Å": ["H3–H(l) 1.80", "H5–H(l) 1.99", "H19–C(l) 2.37"]}}, "notes": ["The clean face's top is no saddle.", "The two faces' tops are bound in unlike ways, so their difference includes a change of path.", "In RPBE the reactant lies above the free molecule at this structure, so barriers and rates from that state mean little there."], "run_times": ["a search for a fragment's layers with the learned potential PET-MAD (229 atoms): 10,271 s on 16 vCPUs (AMD EPYC).", "anneals by molecular dynamics, and relaxations with a learned potential, and not DFT (166 atoms): 111 s on one shared H100.", "relaxations with a learned potential, and not DFT (166 atoms): 2 s on one shared H100.", "rev-vdW-DF2 relaxation of a slab in our DFT code, 4 runs (166 atoms): 361 to 443 s each on 16 vCPUs (AMD EPYC).", "rev-vdW-DF2 single point on a slab in our DFT code, with a search for lower electronic states, 4 runs (166 to 191 atoms): 74 to 759 s each on 16 vCPUs (AMD EPYC, Intel Xeon).", "a search for a fragment's poses with the learned potential PET-MAD (137 atoms): 1,403 s on 16 vCPUs (AMD EPYC).", "a search for a step's saddles with the learned potential PET-MAD, 2 runs (137 to 191 atoms): 6,941 to 8,229 s each on 16 vCPUs (AMD EPYC).", "a search for a fragment's poses among spectators with the learned potential PET-MAD (191 atoms): 1,161 s on 16 vCPUs (Intel Xeon).", "rev-vdW-DF2 search for a saddle and its ends in our DFT code, with the learned potential PET-MAD choosing the steps (191 atoms): 30,327 s on 16 vCPUs (Intel Xeon).", "r²SCAN+rVV10 single point on a slab in our DFT code, with a search for lower electronic states, 2 runs (166 to 191 atoms): 207 to 671 s each on 16 vCPUs (AMD EPYC, Intel Xeon).", "optB88-vdW single point on a slab in our DFT code, with a search for lower electronic states, 2 runs (166 to 191 atoms): 108 to 727 s each on 16 vCPUs (AMD EPYC, Intel Xeon).", "RPBE single point on a slab in our DFT code, with a search for lower electronic states, 2 runs (166 to 191 atoms): 54 to 260 s each on 16 vCPUs (AMD EPYC, Intel Xeon).", "rev-vdW-DF2 relaxation of a held top in our DFT code, with the learned potential PET-MAD choosing the steps (191 atoms): 770 s on 16 vCPUs (Intel Xeon).", "rev-vdW-DF2 force constants of an adsorbate by finite differences in our DFT code, 5 runs (191 atoms): 1,975 to 3,214 s each on 16 vCPUs (Intel Xeon)."]}